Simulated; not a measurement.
{"subject": "A step of wet etching: the Si–H bond of Si(OSiH₃)₂(SiH₃)–H, attacked in water by HF with H₃O⁺, with 3 further water molecules", "context": "The cluster is a free molecule that stands for one site of silicon's native oxide, with no lattice to hold it. The etchant is met in acidified HF. Clusters and etchants are crossed systematically, so this needn't be a workable etch, and one step's rate isn't a film's etch rate.", "cluster_smiles": "[SiH3]O[Si:1]([SiH3])(O[SiH3])[H:2]", "etchant_smiles": "[FH:3].[OH3+]", "numbered_atoms": "1 is the centre, 2 leaves it, and 3 or an atom like it attacks. Protons on N, O, S and halogens are free to move, so the names are of the starting forms.", "total_charge": 1, "method": {"search": "A learned potential (OrbMol-v2), with a correction for the solvent that we fitted to DFT, searched at random for the complexes, intermediates and saddles, with protons passing directly or by way of the other molecules. It kept only paths on which the named etchant breaks the named bond, though a water may bind the centre too, and which leave the cluster's other bonds whole. So an attack by another of the molecules, on another bond or on a capping group may be faster. Most of that search ran on a quicker network that we taught to copy the potential, which then refined the lowest. All structures are closed shells, so no path by way of radicals, or of the solid's own electrons and holes, was searched.", "structures_and_vibrations": "B3LYP-D4 in PySCF, in a C-PCM continuum of water with SMD's radii (but at least 2 Å for metals), then converged the lowest candidates, followed each saddle downhill to both its ends by relaxations in short steps, and gave the vibrations, by differences of its forces. Its basis is def2-SVP on H to F, and def2-TZVP on heavier atoms without the main groups' f functions, with diffuse functions on N, chalcogens and halogens. Every structure, vibration and energy here is from DFT or beyond. ", "energies": "Final energies are single points by PySCF, in the def2-TZVPD basis with density fitting, in SMD's continuum of water at 25 °C, with SMD18's radii for Br and I and at least 2 Å for each metal. Elements past Kr have def2's scalar-relativistic core potentials, and there is no other relativity, no spin–orbit coupling and no counterpoise correction. The second continuum is C-PCM, with 1.2 times the van der Waals radii (1.32 Å for H, and at least 2.4 Å for metals) and no surface tensions. The values in a vacuum are on the same structures. There most ions with two or more negative charges don't bind their last electrons, which only the basis holds in. CCSD(T) is a composite estimate of its basis limit in a vacuum, with ωB97M-V's solvation energy added: Hartree–Fock in quadruple zeta, MP2's correlation extrapolated from triple and quadruple zeta (both by PySCF), and Psi4's DLPNO-CCSD(T) less its local MP2 in triple zeta, with its normal cut-offs, but for a tight one on pairs and looser ones on triples. The bases are jun-cc-pV(n+d)Z for H, B to F and Al to Cl, cc-pwCVnZ for the d block, and aug-cc-pwCVnZ less its highest diffuse shell for the heavier p block, with core potentials from Cu on. The d block's outer cores and the heavier p block's d shells are correlated, and other cores are frozen. On 14 small reactions of ours, the local approximation was 0.014 eV (0.6% of their mean size) from canonical CCSD(T) on average, and at most 0.04 eV (3%), and bound every complex a little too weakly.", "charges_and_bond_orders": "Charges, Wiberg's bond orders (both in intrinsic atomic orbitals) and frontier levels are ωB97M-V's in SMD. Atoms are numbered by their lines in that point's own structure, and angles are in degrees.", "free_energies": "A free energy adds to each method's energy the zero-point and thermal terms of a rigid rotor and harmonic oscillator, with Grimme's free-rotor entropy for soft modes, at 1 mol/L. Each state is the lowest arrangement that was found for it, with no symmetry number or entropy of conformers, so values are for one bond. Changes of conformer and of hydrogen bonds, the moves of protons away from an intermediate's centre or within the reactants' and products' complexes, and a metal's uptake of water are all taken to be fast.", "barriers_and_rates": "The barrier is the largest rise in free energy along the path, from the separate reactants, their complex, or any intermediate that is reached before that rise's top. B3LYP-D4, with estimated thermal terms, judges which minima off the path are so reached. But where such a minimum seemed deep enough to raise the barrier, and its way in lay within about 30 kJ/mol of that top, ωB97M-V at 25 °C settles it for all methods. Every method's barrier is along the path that is lowest by ωB97M-V, which needn't be its own lowest. Rates are Eyring's, with no tunnelling or recrossing. The continuum is that of pure water at 25 °C at every temperature, which is a rough stand-in for a hot or concentrated bath, and its own entropy is counted in the energy. Bringing molecules together costs a gas's entropy here, so a barrier from the separate reactants probably grows too fast with temperature, by roughly 15 kJ/mol in 100 K, and these rates give no reliable activation energy."}, "known_errors": "These calculations missed their check against measurements, in every method. On 31 measured rates of molecules in water, ωB97M-V's barriers are 13 kJ/mol (17%) off on average, which is over a hundredfold in rate. It orders 49 of 53 clearly different pairs of molecules' rates rightly, but its differences are about as far off as the measured ones are large. Against 19 etch rates of Si, Ge and their compounds, each taken as one site's barrier, it's 27 kJ/mol (30%) off, and orders only 16 of 21 clear pairs rightly, so it doesn't predict selectivities. Its 22 activation energies are 30 kJ/mol (51%) too low on average. No molecule tested an oxidation, fluoride's attack on Si, or any bond of Si or Ge but Si–O, and nothing tested HfO₂, ZrO₂, a low-k film or any III–V compound but AlN. For Si–Si and Si–H bonds, ωB97M-V's barriers are 4 kJ/mol (5%) off on average against five etch rates of silicon, in baths with no oxidant. In our own tests, three new searches in place of the one, with an earlier and less thorough way of following them up, moved 102 barriers by 4 kJ/mol (6%) on average, 13 of them by over 10, and by at most 26. Converging and vibrating the structures again in a triple-zeta basis on every atom moved 21 smaller cases' barriers by 1.2 kJ/mol (1.4%) on average, and by at most 4. The forces leave out the grid's response. Adding it, on a finer grid, moved 34 structures' free energies by 0.3 kJ/mol on average (0.4% of a typical barrier), and by at most 3.", "separate_reactants": {"about": "The zero of every level is the cluster alone at 1 mol/L, and the etchant together with its waters at 1 mol/L, each in the continuum. That leaves out the coming together of HF and H₃O⁺ from a dilute bath, whose free energy is +21 kJ/mol by ωB97M-V at 1 mol/L, from three waters round each.", "cluster": {"centre": "Si3", "centre's_charge": 1.24, "centre's_neighbours": [{"atoms": "Si3–H10", "group": "H, which leaves", "length_ang": 1.479, "bond_order": 0.88, "charge": -0.18}, {"atoms": "Si3–O2", "group": "O(Si)", "length_ang": 1.641, "bond_order": 0.73, "charge": -1.01, "hydrogen_bonds_accepted": 0, "angle_from_the_leaving_atom": 107}, {"atoms": "Si3–Si4", "group": "SiH₃", "length_ang": 2.351, "bond_order": 0.93, "charge": 0.31, "angle_from_the_leaving_atom": 114}, {"atoms": "Si3–O5", "group": "O(Si)", "length_ang": 1.641, "bond_order": 0.73, "charge": -1.01, "hydrogen_bonds_accepted": 0, "angle_from_the_leaving_atom": 107}], "highest_filled_eV": -9.711, "lowest_empty_eV": 0.897}, "etchant_with_its_waters": {"molecules": "HF + H₃O⁺ + 3 H₂O", "highest_filled_eV": -12.274, "imaginary_modes_counted_as_real_per_cm": ["30i"]}}, "mechanism": "associative: the centre takes a new group, and the bond breaks afterwards", "lowest_path_found": [{"point": "the reactants' complex", "molecules": "Si₄H₁₀O₂ + HF + H₃O⁺ + 3 H₂O", "free_energy_at_25_C_kJ_per_mol": {"ωB97M-V": 40.0, "PBE0-D3(BJ)": 35.5, "r²SCAN-D4": 39.3, "LC-ωPBE-D3(BJ)": 38.6, "ωB97M-V in C-PCM": 43.7}, "energy_without_thermal_terms_by_ωB97M-V_kJ_per_mol": -28.7, "centre": "Si3", "centre's_charge": 1.19, "centre's_neighbours": [{"atoms": "Si3–H7", "group": "H, which leaves", "length_ang": 1.477, "bond_order": 0.89, "charge": -0.16}, {"atoms": "Si3–O2", "group": "O(Si)", "length_ang": 1.654, "bond_order": 0.72, "charge": -0.99, "hydrogen_bonds_accepted": 1, "angle_from_the_leaving_atom": 106}, {"atoms": "Si3–Si4", "group": "SiH₃", "length_ang": 2.352, "bond_order": 0.94, "charge": 0.34, "angle_from_the_leaving_atom": 114}, {"atoms": "Si3–O5", "group": "O(Si)", "length_ang": 1.665, "bond_order": 0.7, "charge": -0.99, "hydrogen_bonds_accepted": 1, "angle_from_the_leaving_atom": 107}]}, {"point": "saddle 1", "what": "Between the two ends of its descents, Si3–F8 forms, H24 moves from O9 to O10 and H31 moves from F8 to O12.", "unstable_mode_per_cm": "153i", "that_mode_mostly_changes": ["Si3–F8", "F8–H31", "O12–H31"], "free_energy_at_25_C_kJ_per_mol": {"ωB97M-V": 67.0, "PBE0-D3(BJ)": 71.8, "r²SCAN-D4": 67.4, "LC-ωPBE-D3(BJ)": 68.3, "ωB97M-V in C-PCM": 79.8}, "energy_without_thermal_terms_by_ωB97M-V_kJ_per_mol": -6.1, "centre": "Si3", "centre's_charge": 1.2, "centre's_neighbours": [{"atoms": "Si3–H7", "group": "H, which leaves", "length_ang": 1.479, "bond_order": 0.86, "charge": -0.19}, {"atoms": "Si3–O2", "group": "O(Si)", "length_ang": 1.653, "bond_order": 0.72, "charge": -1.0, "hydrogen_bonds_accepted": 0, "angle_from_the_leaving_atom": 116}, {"atoms": "Si3–Si4", "group": "SiH₃", "length_ang": 2.341, "bond_order": 0.94, "charge": 0.34, "angle_from_the_leaving_atom": 121}, {"atoms": "Si3–O5", "group": "O(Si)", "length_ang": 1.764, "bond_order": 0.55, "charge": -0.99, "hydrogen_bonds_accepted": 1, "angle_from_the_leaving_atom": 96}, {"atoms": "Si3–F8", "group": "F", "length_ang": 2.098, "bond_order": 0.24, "charge": -0.6, "hydrogen_bonds_accepted": 1, "angle_from_the_leaving_atom": 81}], "other_changing_bonds": [{"atoms": "F8–H31", "length_ang": 1.257, "bond_order": 0.31}, {"atoms": "O9–H24", "length_ang": 1.417, "bond_order": 0.25}, {"atoms": "O10–H24", "length_ang": 1.069, "bond_order": 0.58}, {"atoms": "O12–H31", "length_ang": 1.112, "bond_order": 0.52}]}, {"point": "intermediate 1", "what": "an adduct", "molecules": "Si₄H₁₀O₂F⁻ + 2 H₃O⁺ + 2 H₂O", "free_energy_at_25_C_kJ_per_mol": {"ωB97M-V": 60.6, "PBE0-D3(BJ)": 66.1, "r²SCAN-D4": 63.3, "LC-ωPBE-D3(BJ)": 63.6, "ωB97M-V in C-PCM": 77.7}, "energy_without_thermal_terms_by_ωB97M-V_kJ_per_mol": -17.0, "centre": "Si3", "centre's_charge": 1.25, "centre's_neighbours": [{"atoms": "Si3–H7", "group": "H, which leaves", "length_ang": 1.487, "bond_order": 0.85, "charge": -0.2}, {"atoms": "Si3–O2", "group": "O(Si)", "length_ang": 1.718, "bond_order": 0.62, "charge": -0.96, "hydrogen_bonds_accepted": 1, "angle_from_the_leaving_atom": 116}, {"atoms": "Si3–Si4", "group": "SiH₃", "length_ang": 2.351, "bond_order": 0.92, "charge": 0.3, "angle_from_the_leaving_atom": 124}, {"atoms": "Si3–O5", "group": "O(Si)", "length_ang": 1.843, "bond_order": 0.46, "charge": -0.99, "hydrogen_bonds_accepted": 1, "angle_from_the_leaving_atom": 90}, {"atoms": "Si3–F8", "group": "F", "length_ang": 1.751, "bond_order": 0.45, "charge": -0.65, "hydrogen_bonds_accepted": 0, "angle_from_the_leaving_atom": 90}]}, {"point": "saddle 2", "what": "Between the two ends of its descents, Si3–H7 breaks and H26 moves from O10 to H7.", "unstable_mode_per_cm": "759i", "that_mode_mostly_changes": ["H7–H26", "O10–H26"], "free_energy_at_25_C_kJ_per_mol": {"ωB97M-V": 83.4, "PBE0-D3(BJ)": 81.5, "r²SCAN-D4": 67.2, "LC-ωPBE-D3(BJ)": 90.7, "ωB97M-V in C-PCM": 95.7}, "energy_without_thermal_terms_by_ωB97M-V_kJ_per_mol": 15.6, "centre": "Si3", "centre's_charge": 1.41, "centre's_neighbours": [{"atoms": "Si3–H7", "group": "H, which leaves", "length_ang": 1.689, "bond_order": 0.39, "charge": -0.29}, {"atoms": "Si3–O2", "group": "O(Si)", "length_ang": 1.687, "bond_order": 0.66, "charge": -0.98, "hydrogen_bonds_accepted": 1, "angle_from_the_leaving_atom": 86}, {"atoms": "Si3–Si4", "group": "SiH₃", "length_ang": 2.336, "bond_order": 0.9, "charge": 0.34, "angle_from_the_leaving_atom": 82}, {"atoms": "Si3–O5", "group": "O(Si)", "length_ang": 1.673, "bond_order": 0.68, "charge": -0.99, "hydrogen_bonds_accepted": 1, "angle_from_the_leaving_atom": 87}, {"atoms": "Si3–F8", "group": "F", "length_ang": 1.703, "bond_order": 0.49, "charge": -0.62, "hydrogen_bonds_accepted": 0, "angle_from_the_leaving_atom": 179}], "other_changing_bonds": [{"atoms": "H7–H26", "length_ang": 1.009, "bond_order": 0.36}, {"atoms": "O10–H26", "length_ang": 1.206, "bond_order": 0.44}]}, {"point": "the products' complex", "molecules": "Si₄H₉O₂F + H₃O⁺ + H₂ + 3 H₂O", "free_energy_at_25_C_kJ_per_mol": {"ωB97M-V": -83.5, "PBE0-D3(BJ)": -69.6, "r²SCAN-D4": -77.8, "LC-ωPBE-D3(BJ)": -76.1, "ωB97M-V in C-PCM": -83.3}, "energy_without_thermal_terms_by_ωB97M-V_kJ_per_mol": -126.5, "centre": "Si3", "centre's_charge": 1.56, "centre's_neighbours": [{"atoms": "Si3–H7", "group": "H₂, which leaves", "length_ang": 3.434, "bond_order": 0, "charge": 0.01}, {"atoms": "Si3–O2", "group": "O(Si)", "length_ang": 1.61, "bond_order": 0.77, "charge": -1.0, "hydrogen_bonds_accepted": 0}, {"atoms": "Si3–Si4", "group": "SiH₃", "length_ang": 2.337, "bond_order": 0.91, "charge": 0.34}, {"atoms": "Si3–O5", "group": "O(Si)", "length_ang": 1.636, "bond_order": 0.73, "charge": -1.0, "hydrogen_bonds_accepted": 1}, {"atoms": "Si3–F8", "group": "F", "length_ang": 1.631, "bond_order": 0.6, "charge": -0.57, "hydrogen_bonds_accepted": 1}]}], "barrier": {"at_25_C_kJ_per_mol": {"ωB97M-V": 83.4, "PBE0-D3(BJ)": 81.5, "r²SCAN-D4": 67.4, "LC-ωPBE-D3(BJ)": 90.7, "ωB97M-V in C-PCM": 95.7}, "range_over_the_methods_kJ_per_mol": 28.3, "that_range_as_percent_of_ωB97M-V's_barrier": 34, "by_ωB97M-V_it_runs": "from the separate reactants to saddle 2", "its_parts_by_ωB97M-V_kJ_per_mol": {"energy_in_a_vacuum": 32.3, "the_continuum": -16.6, "zero_point_energy": 7.5, "thermal_enthalpy": -1.9, "minus_T_times_entropy": 62.2}, "the_same_rise_by_the_structures'_B3LYP-D4_kJ_per_mol": 95.8}, "rates": [{"celsius": 25, "barrier_by_ωB97M-V_kJ_per_mol": 83.4, "log10_of_the_rate_per_second_with_1_mol_per_L_of_etchant_with_its_parts_together": {"ωB97M-V": -1.8, "PBE0-D3(BJ)": -1.5, "r²SCAN-D4": 1.0, "LC-ωPBE-D3(BJ)": -3.1, "ωB97M-V in C-PCM": -4.0}}, {"celsius": 80, "barrier_by_ωB97M-V_kJ_per_mol": 94.5, "log10_of_the_rate_per_second_with_1_mol_per_L_of_etchant_with_its_parts_together": {"ωB97M-V": -1.1, "PBE0-D3(BJ)": -0.8, "r²SCAN-D4": 1.2, "LC-ωPBE-D3(BJ)": -2.2, "ωB97M-V in C-PCM": -2.9}}], "net_reaction": {"about": "That bond's reaction with the neutral reagent, between separate molecules in the continuum with no explicit water, each at 1 mol/L but for water, which is pure. Against eight measured equilibria, ωB97M-V's net reactions are 28 kJ/mol (109%) too favourable for the four in which HF replaces a borate's OH, and 6 (47%) off on average for the rest. Against the NBS tables (Wagman et al., J. Phys. Chem. Ref. Data 11, Suppl. 2, 1982), ωB97M-V in SMD hydrates a lone HF 14 kJ/mol (43%) too weakly, and a water 4 kJ/mol (16%) too strongly, which by itself makes the side with HF too high.", "smiles": "F + [SiH3]O[SiH]([SiH3])O[SiH3] >> F[Si]([SiH3])(O[SiH3])O[SiH3] + [H][H]", "free_energy_at_25_C_kJ_per_mol": {"ωB97M-V": -127.2, "PBE0-D3(BJ)": -116.8, "r²SCAN-D4": -133.7, "LC-ωPBE-D3(BJ)": -121.0, "CCSD(T)": -125.7, "ωB97M-V in C-PCM": -131.8}, "energy_without_thermal_terms_by_ωB97M-V_kJ_per_mol": -124.0}, "starts_in_the_search": 9609, "series": ["Si–H, with SiH₃ or OSiH₃ on the centre, in which what changes is the number of OSiH₃ groups on the centre", "Si(OSiH₃)₂(SiH₃)–H with each etchant"], "structures_ang": {"the separate cluster": ["Si -0.130 -2.521 0.706", "O -0.187 -1.541 -0.617", "Si -0.222 -0.019 -1.230", "Si -2.047 1.151 -0.322", "O 1.175 0.759 -0.861", "Si 2.127 1.476 0.278", "H 1.213 -2.439 1.330", "H -1.158 -2.097 1.688", "H -0.397 -3.907 0.261", "H -0.267 -0.149 -2.703", "H -3.322 0.463 -0.657", "H -2.097 2.537 -0.858", "H -1.918 1.218 1.158", "H 3.106 2.340 -0.419", "H 1.288 2.294 1.187", "H 2.836 0.436 1.060"], "the reactants' complex": ["Si 1.532 -1.920 -0.084", "O 0.396 -1.006 0.727", "Si -1.247 -0.817 0.753", "Si -2.311 -2.842 1.301", "O -1.702 -0.276 -0.755", "Si -2.604 -0.815 -2.058", "H -1.509 0.283 1.702", "F 1.907 1.635 -2.126", "O 1.690 1.264 1.824", "O 3.353 1.569 -0.251", "O -0.448 2.110 -1.270", "O -0.042 3.153 0.946", "H 2.848 -1.581 0.494", "H 1.490 -1.586 -1.526", "H 1.224 -3.355 0.113", "H -1.934 -3.197 2.693", "H -1.875 -3.923 0.382", "H -3.784 -2.679 1.214", "H -3.777 0.072 -2.212", "H -3.031 -2.206 -1.785", "H -1.742 -0.752 -3.258", "H 0.467 1.905 -1.644", "H 2.799 1.446 0.571", "H 1.246 0.409 1.643", "H 2.033 1.207 2.729", "H 2.573 1.585 -1.282", "H 3.948 0.802 -0.294", "H -0.908 1.243 -1.115", "H -0.307 2.575 -0.316", "H -0.849 3.186 1.485", "H 0.564 2.512 1.400"], "saddle 1": ["Si 1.185 0.845 -2.079", "O 1.151 -0.092 -0.730", "Si 1.186 0.001 0.919", "Si -0.540 -1.054 2.097", "O 0.676 1.682 1.079", "Si 1.538 2.966 1.689", "H 2.525 0.176 1.523", "F 1.844 -1.989 0.820", "O -2.643 0.139 -0.832", "O -1.690 2.176 0.227", "O -1.214 -2.013 -1.902", "O 0.963 -3.186 -1.024", "H 2.309 1.812 -2.014", "H -0.086 1.592 -2.235", "H 1.370 -0.052 -3.243", "H -1.639 -0.124 2.476", "H -1.132 -2.164 1.305", "H 0.011 -1.630 3.354", "H 1.855 2.742 3.120", "H 2.801 3.139 0.931", "H 0.685 4.168 1.543", "H -1.081 -1.804 -2.842", "H -3.245 -0.307 -0.214", "H -2.073 1.285 -0.223", "H -2.043 -0.567 -1.171", "H -0.743 1.991 0.589", "H -2.257 2.396 0.988", "H -1.924 -2.678 -1.900", "H 0.118 -2.733 -1.353", "H 0.719 -4.086 -0.744", "H 1.375 -2.632 -0.152"], "intermediate 1": ["Si 0.086 -2.848 -0.808", "O 0.244 -1.477 0.141", "Si -0.741 -1.010 1.469", "Si -2.930 -0.251 1.073", "O -0.147 0.720 1.242", "Si 0.505 1.689 2.410", "H -0.106 -1.053 2.813", "F -1.263 -2.672 1.653", "O 2.391 1.805 -1.469", "O -1.238 -0.066 -2.686", "O -0.240 1.674 -1.079", "O 2.524 -0.416 -0.174", "H -1.315 -3.013 -1.250", "H 0.961 -2.610 -1.979", "H 0.554 -4.058 -0.097", "H -3.015 0.415 -0.258", "H -3.297 0.780 2.087", "H -3.983 -1.303 1.109", "H -0.426 1.842 3.557", "H 1.785 1.127 2.911", "H 0.756 3.017 1.799", "H 2.951 -0.283 0.692", "H -0.231 1.262 -0.111", "H 2.758 1.760 -2.368", "H 2.819 2.568 -1.043", "H -1.459 0.304 -3.556", "H -2.082 -0.392 -2.331", "H -0.647 0.991 -1.725", "H 0.720 1.795 -1.329", "H 1.559 -0.774 -0.022", "H 2.504 0.480 -0.668"], "saddle 2": ["Si -2.247 1.192 1.979", "O -1.122 0.584 0.899", "Si -1.160 -0.830 -0.021", "Si -2.262 -0.932 -2.078", "O 0.009 -1.937 0.431", "Si -0.091 -3.404 1.213", "H 0.035 -0.105 -0.970", "F -2.394 -1.540 0.913", "O 2.033 3.058 -0.843", "O 1.706 0.756 -2.140", "O 2.478 -0.662 0.865", "O 1.332 1.561 1.199", "H -2.277 0.383 3.218", "H -3.585 1.219 1.348", "H -1.798 2.567 2.289", "H -3.616 -1.549 -2.084", "H -2.374 0.460 -2.597", "H -1.392 -1.690 -3.018", "H 1.265 -3.994 1.157", "H -1.057 -4.288 0.521", "H -0.495 -3.219 2.626", "H 1.693 -1.199 0.610", "H 1.436 3.788 -1.080", "H 0.378 1.281 1.048", "H 2.924 3.446 -0.801", "H 0.803 0.281 -1.498", "H 1.864 1.668 -1.755", "H 3.059 -0.667 0.088", "H 1.376 0.884 -3.047", "H 1.892 0.686 1.069", "H 1.588 2.199 0.460"], "the products' complex": ["Si -0.139 1.558 1.567", "O 0.709 0.847 0.341", "Si 1.131 0.445 -1.159", "Si 2.361 2.090 -2.275", "O -0.185 -0.082 -1.976", "Si -0.976 0.046 -3.442", "H -1.084 3.049 -1.487", "F 2.072 -0.875 -0.979", "O 1.896 -2.201 1.567", "O -0.644 -2.407 1.906", "O -1.364 -1.179 4.062", "O -1.925 -1.461 -0.107", "H -1.582 1.280 1.395", "H 0.106 3.018 1.539", "H 0.345 0.984 2.842", "H 1.521 3.303 -2.424", "H 2.761 1.584 -3.611", "H 3.566 2.401 -1.468", "H -0.398 1.184 -4.192", "H -2.407 0.274 -3.157", "H -0.786 -1.218 -4.187", "H -1.479 -1.792 4.806", "H 2.096 -1.845 0.682", "H -1.663 2.603 -1.278", "H 2.333 -3.067 1.601", "H 0.366 -2.316 1.761", "H -1.142 -2.000 1.106", "H -0.906 -1.907 2.757", "H -2.550 -0.776 0.181", "H -0.705 -0.533 4.366", "H -1.329 -1.008 -0.736"]}, "run_times": ["search by a learned potential (OrbMol-v2) plus a model of solvation (31 atoms): 1,191 s on 32 vCPUs (AMD EPYC).", "convergence of saddles, with the descents to their ends, by B3LYP-D4 in C-PCM water, in PySCF, 3 runs (31 atoms): 1,244 to 2,499 s each on 16 vCPUs (AMD EPYC, Intel Xeon).", "relaxation of the lowest candidates by B3LYP-D4 in C-PCM water, in PySCF, 3 runs (31 atoms): 599 to 726 s each on 16 vCPUs (AMD EPYC, Intel Xeon).", "vibrations by B3LYP-D4 in C-PCM water, in PySCF, 5 runs (31 atoms): 597 to 834 s each on 32 vCPUs (AMD EPYC, Intel Xeon).", "def2-TZVPD single points in PySCF, in four functionals in SMD water, and in ωB97M-V also in C-PCM and a vacuum, 7 runs (31 atoms): 491 to 1,102 s each on 8 vCPUs (AMD EPYC, Intel Xeon).", "search by a learned potential (OrbMol-v2) plus a model of solvation, 3 runs (15 to 16 atoms): 107 to 392 s each on 16 vCPUs (AMD EPYC).", "relaxation of the lowest candidates by B3LYP-D4 in C-PCM water, in PySCF, 4 runs (2 to 16 atoms): 12 to 212 s each on 4 vCPUs (AMD EPYC, Intel Xeon).", "vibrations by B3LYP-D4 in C-PCM water, in PySCF, 2 runs (16 atoms): 166 to 169 s each on 16 vCPUs (AMD EPYC).", "vibrations by B3LYP-D4 in C-PCM water, in PySCF, 3 runs (2 to 15 atoms): 4 to 311 s each on 4 vCPUs (AMD EPYC).", "search by a learned potential (OrbMol-v2) plus a model of solvation, 2 runs (2 atoms): 11 to 13 s each on 4 vCPUs (AMD EPYC).", "relaxation of the lowest candidates by B3LYP-D4 in C-PCM water, in PySCF (16 atoms): 257 s on 8 vCPUs (AMD EPYC).", "def2-TZVPD single points in PySCF, in four functionals in SMD water, and in ωB97M-V also in C-PCM and a vacuum, 5 runs (2 to 16 atoms): 5 to 197 s each on 4 vCPUs (AMD EPYC)."]}